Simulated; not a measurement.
{"formula": "Ba6Ru3O12Cl2", "space_group": "P-3m1", "property": "orbital make-up of the electronic states", "method": {"name": "r²SCAN, with Löwdin's projections of the states", "program": "our DFT code", "known_error": "In our tests on 61 crystals, our DFT code and VASP agreed within 0.05 eV on a centre and 1 point on a share nine times in ten, but another choice of orbitals often changes a share by 10 to 60% of itself, and typically moves a centre by 0.1 eV, or by 0.3 for an early metal's d and 0.7 for a metal's p."}, "notes": ["Our DFT code projects the states on free atoms' orbitals, made orthogonal by Löwdin's method, and our own script averages over energy, so counts and shares are approximate.", "A shell's centre is the mean energy of the middle 80% of its filled states, over all its element's atoms, and its marks are the means around their 10% and 90% points. Its count includes its share of the bonds, so a formally empty shell has one too.", "What a shell has below the lowest energy that is counted, as in the 2s bands of N, O and F, is left out, so its count can be short.", "Energies are from the valence-band top, and states are counted down to −12 eV, or −17 for Ba 5p. A shell may have gaps between its marks, so its centre is a mean and needn't be a level. Weight in a distant band can pull a mark far out, and the centre too.", "The shares of the highest filled and the lowest empty state are means over any states that are degenerate with them. Those within 0.3 eV can differ, since a flatter band nearby can outweigh that state.", "The rest of the states lies in shells that aren't named, such as most elements' outer s, or in no orbital, as between the atoms. Most metals' empty p shells aren't projected on, so their neighbours' counts and shares take in part of that weight.", "The empty d shell of Ba is projected on for the shares, and not for the counts.", "The d shell of Ba is wide enough to take in part of the neighbours' states, so its weight in the filled states can be too high.", "These states are calculated without spin–orbit coupling, which would split Ba 5p.", "The remaining notes are on the crystal's structure and ground state.", "r²SCAN can choose the wrong magnetic order, or give one to a crystal that really has none."], "caution": "The crystal's structure or ground state is in some doubt; see the notes after the results.", "structure": {"cell": {"a": 5.855, "c": 14.92}, "sites": [["Ba", "2d", "1/3", "2/3", 0.0781], ["Ba", "2d", "1/3", "2/3", 0.3612], ["Ba", "2d", "1/3", "2/3", 0.7874], ["Ru", "1a", 0, 0, 0], ["Ru", "2c", 0, 0, 0.1751], ["O", "6i", 0.1551, 0.8449, 0.9191], ["O", "6i", 0.1599, 0.8401, 0.238], ["Cl", "2d", "1/3", "2/3", 0.577]], "relaxed_in": "r²SCAN", "starting_structure": "a measured one from the Crystallography Open Database"}, "values": {"filled_shells": {"Ba 5p": {"electrons_per_atom": 5.9, "centre_eV": -12.17, "lower_mark_eV": -12.6, "upper_mark_eV": -11.2}, "Ru 4d": {"electrons_per_atom": 5.7, "centre_eV": -4.4, "lower_mark_eV": -6.4, "upper_mark_eV": -0.5}, "O 2p": {"electrons_per_atom": 5.0, "centre_eV": -3.34, "lower_mark_eV": -5.8, "upper_mark_eV": -1.4}, "Cl 3p": {"electrons_per_atom": 5.8, "centre_eV": -3.65, "lower_mark_eV": -4.0, "upper_mark_eV": -3.3}}, "shares_within_0.3_eV_of_the_valence_band_top_percent": {"Ru 4d": 54, "O 2p": 39, "Ba 5d": 4, "the rest": 3}, "shares_within_0.3_eV_of_the_conduction_band_bottom_percent": {"Ru 4d": 65, "O 2p": 29, "Ba 5d": 4, "the rest": 2}, "shares_of_the_highest_filled_state_percent": {"Ru 4d": 50, "O 2p": 43, "Ba 5d": 4, "the rest": 3}, "shares_of_the_lowest_empty_state_percent": {"Ru 4d": 67, "O 2p": 27, "Ba 5d": 5, "the rest": 2}}, "ground_state": {"method": "r²SCAN", "program": "our DFT code", "energy_above_hull_meV_per_atom": 11, "magnetic_order": "antiferromagnetic"}, "notes_on_the_results": {"notes": ["The highest energy at which Ba 5p holds most of the states is −11.69 eV, and the next band begins 4.85 eV above that.", "The remaining notes are on the crystal's structure and ground state.", "In its magnetic order, a distortion shifts atoms by up to 0.04 Å, which is averaged out in the structure that is given.", "Without a U, the gap in r²SCAN of a compound with moments on an open d shell can be several times too narrow.", "The ground state leaves out spin–orbit coupling, which is strong on Ru, and can change or remove the moments, and with them the order and any gap."]}, "run_times": {"this_property": ["Our DFT code, r²SCAN single point with density of states, 2 runs (46 atoms, 75 k-points, 600-point k-mesh for the density of states, spin-polarised): 28 to 34 min each on 16 vCPUs (AMD EPYC).", "Of these, the runs added for the analysis of the shells (methods run: r²SCAN) used 7.6 vCPU-hours.", "Of these, the runs added for the analysis of the band edges (methods run: r²SCAN) used 9.1 vCPU-hours.", "A calculation may also rest on runs that weren't added for it."]}}